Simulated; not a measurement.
{"formula": "CoRu3As8", "space_group": "P2/m", "property": "Bader charges", "method": {"name": "r²SCAN, with Bader's analysis of the density", "program": "our DFT code", "known_error": "In our tests on over 100 crystals, our DFT code's and VASP's mean charges of an element differed by 0.01 e in the median, and by about 0.3 e at most, in perchlorates, where our DFT code's match a calculation with all the electrons."}, "notes": ["Sites are numbered by element in the order of the structure's list, and are given only where an element's atoms differ by 0.05 e or more.", "A Bader charge is not an oxidation state: in a salt it's usually smaller, and in an alloy it also counts how the atoms share the space.", "Our own script averages the atoms' charges, and gives any maximum of the density on a bond between two like atoms of a non-metal or metalloid to those atoms.", "Electrons between the atoms, as in an electride, count as an atom's unless the density has a maximum there.", "The remaining notes are on the crystal's structure and ground state.", "r²SCAN puts the magnetic metals Cr, Fe and Co too low in energy beside many of their compounds, so one that has been made can seem unstable, most of all where that element is among its competing phases."], "values": {"mean_charges_e": {"Co": 0.19, "Ru": 0.03, "As": -0.04}, "charges_of_unlike_sites_e": {"As1": -0.01, "As2": -0.05, "As3": -0.07, "As4": -0.02}, "mean_basin_volumes_Å3": {"Co": 11.1, "Ru": 15.5, "As": 17.5}}, "structure": {"cell": {"a": 5.358, "b": 3.014, "c": 12.252, "beta": 89.99}, "sites": [["Co", "1a", 0, 0, 0], ["Ru", "1c", 0, 0, 0.5], ["Ru", "2n", 0.4971, 0.5, 0.2458], ["As", "2m", 0.1695, 0, 0.3143], ["As", "2m", 0.1705, 0, 0.8226], ["As", "2n", 0.3138, 0.5, 0.0622], ["As", "2n", 0.3297, 0.5, 0.5681]], "relaxed_in": "r²SCAN", "starting_structure": "a calculated one, made by putting other elements into a structure from the Materials Project or the Crystallography Open Database and relaxing it with the learned potential PET-OMat"}, "ground_state": {"method": "r²SCAN", "program": "our DFT code", "energy_above_hull_meV_per_atom": 14, "magnetic_order": "none"}, "run_times": {"this_property": ["Our DFT code, r²SCAN single point with Bader charges (12 atoms, 432 k-points): 20 s on 16 vCPUs (AMD EPYC)."]}}